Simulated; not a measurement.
{"formula": "YAsO4", "space_group": "I4_1/amd", "property": "the gap and the moments in a hybrid functional", "method": {"name": "a hybrid functional, starting from the crystal as relaxed in r²SCAN", "program": "dft", "settings": {"hybrid": "PBE0"}, "run_in": "PBE0", "as_run": ["The DFT code calculated the crystal as relaxed in r²SCAN, with no atom moved, in PBE0, which has 25% exact exchange at every range, with the rest of exchange and correlation from PBE."], "in_general": "Bands and any moments are made self-consistent in the hybrid from the ground state's magnetic order, with atoms held and without spin–orbit coupling. The less a crystal screens, the more exact exchange it needs. In our tests against 125 nonmagnetic solids' measured gaps, HSE06 was mostly nearer where PBE0 gave under 5 eV, which averaged 0.5 too wide. PBE0 was nearer above. Beyond 6.5 eV both fell short. The DFT code gives the levels and the moments, and our own scripts find the band edges among them."}, "notes": ["The DFT code calculated the crystal as relaxed in r²SCAN, with no atom moved, in PBE0, which has 25% exact exchange at every range, with the rest of exchange and correlation from PBE."], "structure": {"origin_choice": 2, "cell": {"a": 7.067, "c": 6.297}, "sites": [["Y", "4a", 0, 0.75, 0.125], ["As", "4b", 0, 0.25, 0.375], ["O", "16h", 0, 0.0686, 0.2008]], "relaxed_in": "r²SCAN", "starting_structure": "a calculated one from the Materials Project"}, "values": {"band_gap_by_PBE0_in_eV": 6.87}, "notes_on_the_results": {"notes": ["Band gap (PBE0): 6.87 eV, direct, at Γ. r²SCAN's own gap is 4.87 eV, and direct."]}, "run_times": {"this_calculation": ["PBE0 single point with band energies (12 atoms, 32 k-points, bands at 2 k-points): 12 s on 16 vCPUs (AMD EPYC)."]}}